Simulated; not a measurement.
{"material": "amorphous Y₂O₃ on SiGe", "family": "amorphous insulators on silicon, germanium and other cubic channels", "design": {"channel": "SiGe", "host": "Y", "guest": null, "share": 0.3, "nitrogen": 0}, "what": "one periodic stack of amorphous Y₂O₃ and SiGe(001), with two interfaces", "formula": "Y46Ge44O85Si44", "method": "A stack is periodic, with two abrupt interfaces on SiGe(001), and has no native oxide, interlayer, hydrogen or fixed charge. The insulator has just enough extra anions to take the electrons of the faces' cut bonds. The channel is an unstrained, ordered cell of eight atoms, and not a random alloy. The insulator was melted and quenched between the faces by the learned potential PET-MAD, with every mass set to 25 u, under restraints that keep the channel whole, its back bonds free of anions, the anions apart and the film unpolarised. Then r²SCAN relaxed it for up to about eight steps at one k-point, with the channel's inner planes held, and lined up the two sides by the potentials at their atoms. The insulator's edges are medians over 6 cells of the glass alone, which PET-MAD quenched and r²SCAN relaxed. They are from PBE0 with 1/ε∞ of exact exchange, in one snapshot of PET-MAD's zero-point and 300 K vibrations. The channel's edges are HSE06's at r²SCAN's lattice, with the valence edge raised as spin–orbit coupling raises r²SCAN's. The code is our DFT code, but for the channel's lattice and spin–orbit shift and the glass's ε∞, which are VASP's.", "check_against_measurements": {"summary": "This method failed its check, against internal photoemission from one group on 12 channels and photoemission from seven groups on silicon. Between channels, a change in the insulator's conduction edge over the channel's valence edge was 0.68 eV off (root mean square), where 0.5 was allowed and predicting no change gives 0.70. A change of insulator was 0.69 eV off for electrons, against 0.64, and 0.87 for holes, against 0.92. Without silica, both were about twice as far off as predicting no change. Against internal photoemission, the conduction edges of insulators other than silica lay 0.5 eV too low on silicon, on average, and 0.5 eV too high on germanium. Barriers for holes were 0.7 eV too high on average, and Al₂O₃'s and HfO₂'s on silicon 0.9 to 2.3 eV too high. Nine of the alloy channels weren't compared, SiGe among them. The channel's gap, which the barrier for electrons subtracts, is unchecked, as are the density, the permittivity and the bonds.", "properties": {}}, "caveats": ["The potential feels no long-range field, and it sets where the ions near the interface end up, and so the interface's dipole. Melting eight pairs again in r²SCAN moved their mean barriers by up to 0.7 eV, and the standard errors leave that out.", "A stack has a gap if r²SCAN gives it over 0.3 eV at its one k-point. The others are averaged in, and the mean is unsound if they are the majority.", "By our own rule, a cell is partly crystallised if its cations' strongest Bragg peak is over half a perfect crystal's. Glassy ones have 0.15 to 0.4 of it, and some lie between.", "The hybrid's gaps of these glasses can miss those of real films by about 2 eV either way. Silica's is 9.9 eV against a measured 8.9 (Afanas'ev and Stesmans, 2000)."], "this_stack": {"electron_barrier_ev": 1.33, "hole_barrier_ev": 3.253, "r2scan_gap_at_one_k_point_ev": 1.087}, "mean_of_all_stacks": {"electron_barrier_ev": 1.813, "hole_barrier_ev": 2.77, "percent_with_a_gap": 100.0}, "partly_crystallised": false, "strongest_bragg_peak_of_the_cations": 0.44, "mean_atom_of_the_channel_faces": {"bonds_to_insulator_anions": 2.125, "bonds_to_insulator_cations": 0.0, "bonds_along_the_face": 0.0, "share_with_under_four_bonds": 0.0}, "largest_force_left_ev_angstrom": 0.09, "quench_ps": 13.8, "structure_from_learned_potential": {"lattice_angstrom": [[11.106, 0.0, 0.0], [0.0, 11.106, 0.0], [0.0, 0.0, 32.544]], "sites_fractional": [["Si", 0.0422, 0.0273, 0.425], ["Ge", 0.251, 0.2376, 0.425], ["Si", 0.9994, 0.5163, 0.4359], ["Ge", 0.2336, 0.7296, 0.428], ["Si", 0.5226, 0.9955, 0.4275], ["Ge", 0.7861, 0.2847, 0.4303], ["Si", 0.5382, 0.5243, 0.4278], ["Ge", 0.7369, 0.744, 0.4263], ["Si", 0.1204, 0.3845, 0.3882], ["Ge", 0.3958, 0.1226, 0.3845], ["Si", 0.1309, 0.8778, 0.3836], ["Ge", 0.388, 0.624, 0.3866], ["Si", 0.6346, 0.3814, 0.385], ["Ge", 0.8887, 0.1297, 0.3863], ["Si", 0.6264, 0.8757, 0.3813], ["Ge", 0.8872, 0.6296, 0.3867], ["Si", 0.0093, 0.2558, 0.3425], ["Ge", 0.2564, 0.0043, 0.3417], ["Si", 0.0055, 0.7537, 0.3421], ["Ge", 0.2499, 0.5011, 0.3438], ["Si", 0.51, 0.2548, 0.3421], ["Ge", 0.7537, 0.0058, 0.3424], ["Si", 0.5031, 0.7507, 0.3412], ["Ge", 0.7559, 0.5076, 0.3421], ["Si", 0.1223, 0.125, 0.2986], ["Ge", 0.3778, 0.375, 0.2986], ["Si", 0.1223, 0.625, 0.2986], ["Ge", 0.3778, 0.875, 0.2986], ["Si", 0.6223, 0.125, 0.2986], ["Ge", 0.8778, 0.375, 0.2986], ["Si", 0.6223, 0.625, 0.2986], ["Ge", 0.8778, 0.875, 0.2986], ["Si", 0.0027, 0.0, 0.2559], ["Ge", 0.2472, 0.25, 0.2559], ["Si", 0.0027, 0.5, 0.2559], ["Ge", 0.2472, 0.75, 0.2559], ["Si", 0.5027, 0.0, 0.2559], ["Ge", 0.7472, 0.25, 0.2559], ["Si", 0.5027, 0.5, 0.2559], ["Ge", 0.7472, 0.75, 0.2559], ["Si", 0.1223, 0.375, 0.2133], ["Ge", 0.3778, 0.125, 0.2133], ["Si", 0.1223, 0.875, 0.2133], ["Ge", 0.3778, 0.625, 0.2133], ["Si", 0.6223, 0.375, 0.2133], ["Ge", 0.8778, 0.125, 0.2133], ["Si", 0.6223, 0.875, 0.2133], ["Ge", 0.8778, 0.625, 0.2133], ["Si", 0.0027, 0.25, 0.1706], ["Ge", 0.2472, 0.0, 0.1706], ["Si", 0.0027, 0.75, 0.1706], ["Ge", 0.2472, 0.5, 0.1706], ["Si", 0.5027, 0.25, 0.1706], ["Ge", 0.7472, 0.0, 0.1706], ["Si", 0.5027, 0.75, 0.1706], ["Ge", 0.7472, 0.5, 0.1706], ["Si", 0.1223, 0.125, 0.128], ["Ge", 0.3778, 0.375, 0.128], ["Si", 0.1223, 0.625, 0.128], ["Ge", 0.3778, 0.875, 0.128], ["Si", 0.6223, 0.125, 0.128], ["Ge", 0.8778, 0.375, 0.128], ["Si", 0.6223, 0.625, 0.128], ["Ge", 0.8778, 0.875, 0.128], ["Si", 0.007, 0.9983, 0.0876], ["Ge", 0.2469, 0.2549, 0.0834], ["Si", 0.0063, 0.501, 0.0831], ["Ge", 0.2492, 0.7491, 0.082], ["Si", 0.4984, 0.0042, 0.0841], ["Ge", 0.7452, 0.2521, 0.0857], ["Si", 0.4955, 0.5077, 0.0855], ["Ge", 0.7486, 0.748, 0.085], ["Si", 0.1271, 0.3827, 0.0376], ["Ge", 0.3816, 0.1372, 0.0396], ["Si", 0.1168, 0.88, 0.041], ["Ge", 0.3714, 0.6187, 0.0371], ["Si", 0.612, 0.3758, 0.0451], ["Ge", 0.8934, 0.1344, 0.0483], ["Si", 0.6185, 0.8743, 0.044], ["Ge", 0.888, 0.6318, 0.0406], ["Si", 0.0198, 0.2351, 0.0002], ["Ge", 0.2281, 0.029, 0.0002], ["Si", 0.9742, 0.7853, 0.996], ["Ge", 0.2517, 0.4724, 0.9789], ["Si", 0.4824, 0.2835, 0.995], ["Ge", 0.768, 0.9992, 0.011], ["Si", 0.5245, 0.7309, 0.9982], ["Ge", 0.7318, 0.5128, 0.0064], ["O", 0.9758, 0.1741, 0.5309], ["O", 0.5083, 0.956, 0.7431], ["O", 0.0898, 0.1744, 0.6871], ["Y", 0.5374, 0.5517, 0.5311], ["O", 0.3533, 0.3126, 0.6657], ["Y", 0.7454, 0.2558, 0.9351], ["O", 0.4941, 0.1176, 0.6339], ["O", 0.8648, 0.2227, 0.8843], ["Y", 0.4999, 0.9501, 0.673], ["O", 0.876, 0.9247, 0.8988], ["Y", 0.8534, 0.1521, 0.679], ["O", 0.4645, 0.8402, 0.5711], ["O", 0.9049, 0.2048, 0.801], ["O", 0.6785, 0.3921, 0.8779], ["O", 0.0359, 0.6355, 0.745], ["O", 0.6326, 0.627, 0.4446], ["O", 0.4993, 0.7907, 0.9528], ["Y", 0.4439, 0.0817, 0.9109], ["O", 0.552, 0.3611, 0.5483], ["Y", 0.7944, 0.4175, 0.6278], ["Y", 0.882, 0.0507, 0.8478], ["Y", 0.6789, 0.6266, 0.7795], ["Y", 0.1138, 0.4945, 0.7876], ["Y", 0.8027, 0.001, 0.4933], ["O", 0.0531, 0.3617, 0.744], ["O", 0.7287, 0.0628, 0.9632], ["O", 0.1735, 0.7337, 0.8792], ["O", 0.0524, 0.7531, 0.657], ["Y", 0.2424, 0.537, 0.8861], ["Y", 0.7149, 0.971, 0.7475], ["O", 0.9877, 0.9619, 0.4652], ["Y", 0.4046, 0.597, 0.7787], ["O", 0.6761, 0.6835, 0.5391], ["O", 0.231, 0.0073, 0.5267], ["O", 0.3036, 0.0005, 0.6793], ["Y", 0.1711, 0.3879, 0.6868], ["O", 0.322, 0.2519, 0.4744], ["O", 0.89, 0.4886, 0.5704], ["O", 0.779, 0.8138, 0.473], ["O", 0.1278, 0.8743, 0.7242], ["O", 0.447, 0.5266, 0.8908], ["Y", 0.8467, 0.3651, 0.8337], ["O", 0.0843, 0.0976, 0.8715], ["O", 0.5058, 0.5894, 0.6079], ["O", 0.8416, 0.5068, 0.7849], ["O", 0.1899, 0.3966, 0.9323], ["O", 0.6678, 0.0942, 0.6944], ["Y", 0.1818, 0.5673, 0.5093], ["Y", 0.1858, 0.2059, 0.5269], ["O", 0.2906, 0.9794, 0.9527], ["O", 0.2539, 0.5147, 0.7326], ["O", 0.8464, 0.7285, 0.6001], ["O", 0.9056, 0.3902, 0.4452], ["O", 0.3458, 0.5615, 0.5488], ["Y", 0.5372, 0.9163, 0.8307], ["O", 0.438, 0.1926, 0.8607], ["O", 0.5608, 0.4722, 0.7978], ["O", 0.14, 0.5925, 0.4386], ["Y", 0.5619, 0.2617, 0.6836], ["O", 0.2293, 0.5532, 0.6361], ["O", 0.1196, 0.0505, 0.6063], ["Y", 0.9789, 0.8211, 0.762], ["Y", 0.6344, 0.5599, 0.9135], ["O", 0.0366, 0.4214, 0.8528], ["Y", 0.6137, 0.1822, 0.5835], ["O", 0.4935, 0.4599, 0.47], ["O", 0.7197, 0.0182, 0.5584], ["O", 0.8529, 0.8694, 0.9884], ["O", 0.7429, 0.2644, 0.4838], ["Y", 0.3477, 0.7036, 0.602], ["O", 0.813, 0.2158, 0.6127], ["O", 0.2726, 0.6114, 0.9512], ["O", 0.597, 0.9781, 0.8908], ["Y", 0.2069, 0.6906, 0.7041], ["Y", 0.0476, 0.1609, 0.7585], ["Y", 0.305, 0.9441, 0.7456], ["Y", 0.9255, 0.0596, 0.5836], ["O", 0.941, 0.2775, 0.9611], ["O", 0.303, 0.757, 0.7616], ["O", 0.6293, 0.6305, 0.9844], ["O", 0.1211, 0.1419, 0.9805], ["O", 0.3947, 0.7605, 0.6652], ["O", 0.6157, 0.0737, 0.4557], ["Y", 0.7139, 0.8774, 0.9289], ["Y", 0.573, 0.6466, 0.669], ["O", 0.2873, 0.4909, 0.8218], ["O", 0.2854, 0.2693, 0.5806], ["O", 0.5953, 0.3554, 0.6297], ["O", 0.3929, 0.3907, 0.9812], ["O", 0.1967, 0.0522, 0.7867], ["Y", 0.8696, 0.6846, 0.5331], ["Y", 0.0388, 0.6014, 0.6135], ["O", 0.1372, 0.128, 0.4424], ["O", 0.9652, 0.5664, 0.4846], ["O", 0.9991, 0.8715, 0.8264], ["O", 0.4928, 0.1224, 0.5341], ["Y", 0.9216, 0.363, 0.517], ["O", 0.5483, 0.6099, 0.7309], ["Y", 0.3052, 0.7967, 0.927], ["O", 0.3608, 0.922, 0.8717], ["Y", 0.8896, 0.4814, 0.7193], ["O", 0.1132, 0.3868, 0.5158], ["O", 0.7686, 0.6979, 0.8996], ["O", 0.7727, 0.5858, 0.6725], ["Y", 0.8454, 0.7805, 0.6632], ["O", 0.9928, 0.4536, 0.6589], ["O", 0.0957, 0.692, 0.5536], ["Y", 0.0573, 0.2671, 0.9022], ["Y", 0.5251, 0.2577, 0.4885], ["Y", 0.9619, 0.7599, 0.8886], ["O", 0.0299, 0.7488, 0.9526], ["O", 0.897, 0.9766, 0.647], ["Y", 0.179, 0.9551, 0.845], ["O", 0.4356, 0.9127, 0.4547], ["O", 0.7722, 0.3317, 0.6933], ["O", 0.5409, 0.2246, 0.9539], ["O", 0.717, 0.9845, 0.8118], ["Y", 0.0888, 0.967, 0.6668], ["Y", 0.412, 0.9544, 0.5191], ["Y", 0.4915, 0.3776, 0.8495], ["O", 0.9131, 0.0264, 0.7341], ["O", 0.2379, 0.7619, 0.4822], ["Y", 0.3989, 0.4129, 0.6042], ["O", 0.6475, 0.8271, 0.6507], ["Y", 0.6656, 0.8326, 0.5816], ["Y", 0.101, 0.8754, 0.5157], ["O", 0.5513, 0.7336, 0.8138], ["Y", 0.2844, 0.146, 0.6324], ["O", 0.9174, 0.8947, 0.5392], ["O", 0.7424, 0.4447, 0.9572], ["O", 0.7933, 0.7872, 0.7384]]}, "structure_after_r2scan": {"lattice_angstrom": [[11.106, 0.0, 0.0], [0.0, 11.106, 0.0], [0.0, 0.0, 32.544]], "sites_fractional": [["Si", 0.0412, 0.0206, 0.4267], ["Ge", 0.2458, 0.2372, 0.4229], ["Si", 0.9898, 0.5132, 0.4361], ["Ge", 0.2281, 0.7261, 0.43], ["Si", 0.4963, 0.98, 0.4251], ["Ge", 0.7875, 0.2757, 0.4254], ["Si", 0.537, 0.5158, 0.4279], ["Ge", 0.7297, 0.741, 0.4241], ["Si", 0.1131, 0.3818, 0.3886], ["Ge", 0.3887, 0.1227, 0.3829], ["Si", 0.129, 0.8726, 0.3848], ["Ge", 0.383, 0.6199, 0.3887], ["Si", 0.6318, 0.3761, 0.3839], ["Ge", 0.8914, 0.1225, 0.385], ["Si", 0.6184, 0.8724, 0.3807], ["Ge", 0.8835, 0.6301, 0.3866], ["Si", 0.0084, 0.2526, 0.3416], ["Ge", 0.2517, 0.9994, 0.3413], ["Si", 0.0036, 0.7525, 0.3418], ["Ge", 0.2463, 0.4984, 0.3442], ["Si", 0.5074, 0.2524, 0.3411], ["Ge", 0.7501, 0.0022, 0.3422], ["Si", 0.4973, 0.7452, 0.3411], ["Ge", 0.7541, 0.5057, 0.3417], ["Si", 0.1223, 0.125, 0.2986], ["Ge", 0.3778, 0.375, 0.2986], ["Si", 0.1223, 0.625, 0.2986], ["Ge", 0.3778, 0.875, 0.2986], ["Si", 0.6223, 0.125, 0.2986], ["Ge", 0.8778, 0.375, 0.2986], ["Si", 0.6223, 0.625, 0.2986], ["Ge", 0.8778, 0.875, 0.2986], ["Si", 0.0027, 0.0, 0.2559], ["Ge", 0.2472, 0.25, 0.2559], ["Si", 0.0027, 0.5, 0.2559], ["Ge", 0.2472, 0.75, 0.2559], ["Si", 0.5027, 0.0, 0.2559], ["Ge", 0.7472, 0.25, 0.2559], ["Si", 0.5027, 0.5, 0.2559], ["Ge", 0.7472, 0.75, 0.2559], ["Si", 0.1223, 0.375, 0.2133], ["Ge", 0.3778, 0.125, 0.2133], ["Si", 0.1223, 0.875, 0.2133], ["Ge", 0.3778, 0.625, 0.2133], ["Si", 0.6223, 0.375, 0.2133], ["Ge", 0.8778, 0.125, 0.2133], ["Si", 0.6223, 0.875, 0.2133], ["Ge", 0.8778, 0.625, 0.2133], ["Si", 0.0027, 0.25, 0.1706], ["Ge", 0.2472, 0.0, 0.1706], ["Si", 0.0027, 0.75, 0.1706], ["Ge", 0.2472, 0.5, 0.1706], ["Si", 0.5027, 0.25, 0.1706], ["Ge", 0.7472, 0.0, 0.1706], ["Si", 0.5027, 0.75, 0.1706], ["Ge", 0.7472, 0.5, 0.1706], ["Si", 0.1223, 0.125, 0.128], ["Ge", 0.3778, 0.375, 0.128], ["Si", 0.1223, 0.625, 0.128], ["Ge", 0.3778, 0.875, 0.128], ["Si", 0.6223, 0.125, 0.128], ["Ge", 0.8778, 0.375, 0.128], ["Si", 0.6223, 0.625, 0.128], ["Ge", 0.8778, 0.875, 0.128], ["Si", 0.0012, 0.0021, 0.0878], ["Ge", 0.243, 0.2558, 0.0834], ["Si", 0.0019, 0.5025, 0.0824], ["Ge", 0.2487, 0.7483, 0.0832], ["Si", 0.4973, 0.0025, 0.0842], ["Ge", 0.7401, 0.255, 0.0857], ["Si", 0.4923, 0.5079, 0.0859], ["Ge", 0.7464, 0.748, 0.0844], ["Si", 0.1143, 0.3753, 0.037], ["Ge", 0.3739, 0.1318, 0.0404], ["Si", 0.1124, 0.8783, 0.0432], ["Ge", 0.3574, 0.6059, 0.0382], ["Si", 0.6013, 0.3731, 0.0442], ["Ge", 0.8798, 0.1307, 0.0474], ["Si", 0.6088, 0.8665, 0.0428], ["Ge", 0.8807, 0.628, 0.038], ["Si", 0.0043, 0.2281, 0.9992], ["Ge", 0.2164, 0.0268, 0.0018], ["Si", 0.9734, 0.7868, 0.9972], ["Ge", 0.2283, 0.447, 0.9759], ["Si", 0.4681, 0.2743, 0.9948], ["Ge", 0.7578, 0.9912, 0.0109], ["Si", 0.5021, 0.7211, 0.9995], ["Ge", 0.7168, 0.5113, 0.0049], ["O", 0.9546, 0.155, 0.5307], ["O", 0.4726, 0.9097, 0.7368], ["O", 0.032, 0.1337, 0.6896], ["Y", 0.5285, 0.5187, 0.5352], ["O", 0.3146, 0.2624, 0.6612], ["Y", 0.7275, 0.24, 0.9363], ["O", 0.4751, 0.0809, 0.6285], ["O", 0.8344, 0.1941, 0.8835], ["Y", 0.4681, 0.9161, 0.669], ["O", 0.8521, 0.9001, 0.9005], ["Y", 0.8181, 0.1176, 0.6797], ["O", 0.4365, 0.8255, 0.5678], ["O", 0.859, 0.1647, 0.7994], ["O", 0.6548, 0.3702, 0.8775], ["O", 0.0026, 0.5986, 0.7447], ["O", 0.6336, 0.6187, 0.4419], ["O", 0.4546, 0.7799, 0.9565], ["Y", 0.4261, 0.0511, 0.9138], ["O", 0.6005, 0.3343, 0.5407], ["Y", 0.7623, 0.3867, 0.6257], ["Y", 0.8427, 0.0189, 0.848], ["Y", 0.642, 0.5876, 0.7757], ["Y", 0.0781, 0.4562, 0.787], ["Y", 0.7985, 0.9983, 0.4916], ["O", 0.0158, 0.3194, 0.7446], ["O", 0.714, 0.0477, 0.9622], ["O", 0.1478, 0.714, 0.8789], ["O", 0.0168, 0.7101, 0.655], ["Y", 0.2322, 0.5228, 0.8848], ["Y", 0.6742, 0.9295, 0.7471], ["O", 0.9904, 0.9575, 0.4679], ["Y", 0.3683, 0.5468, 0.7725], ["O", 0.6488, 0.6684, 0.5351], ["O", 0.2321, 0.0041, 0.53], ["O", 0.271, 0.976, 0.6745], ["Y", 0.1306, 0.3283, 0.6871], ["O", 0.3169, 0.2523, 0.4722], ["O", 0.8726, 0.4634, 0.5714], ["O", 0.7702, 0.8084, 0.4718], ["O", 0.0938, 0.8328, 0.7203], ["O", 0.4277, 0.503, 0.8893], ["Y", 0.8089, 0.3295, 0.8305], ["O", 0.0503, 0.0731, 0.8653], ["O", 0.4795, 0.5588, 0.605], ["O", 0.804, 0.4701, 0.7818], ["O", 0.1675, 0.3774, 0.9276], ["O", 0.631, 0.0627, 0.6953], ["Y", 0.1676, 0.5541, 0.5084], ["Y", 0.1691, 0.1965, 0.5183], ["O", 0.269, 0.974, 0.9535], ["O", 0.217, 0.4645, 0.7299], ["O", 0.8159, 0.7157, 0.5945], ["O", 0.8882, 0.3916, 0.4467], ["O", 0.3292, 0.5248, 0.5466], ["Y", 0.5085, 0.8702, 0.8364], ["O", 0.417, 0.1663, 0.8646], ["O", 0.5247, 0.4311, 0.7953], ["O", 0.1355, 0.581, 0.4383], ["Y", 0.5219, 0.2234, 0.6788], ["O", 0.2067, 0.5198, 0.6325], ["O", 0.096, 0.0041, 0.6025], ["Y", 0.9435, 0.7886, 0.7608], ["Y", 0.6132, 0.5384, 0.9124], ["O", 0.9959, 0.3817, 0.8475], ["Y", 0.5982, 0.1634, 0.5803], ["O", 0.4979, 0.4478, 0.4702], ["O", 0.7006, 0.9971, 0.5548], ["O", 0.8497, 0.8647, 0.9887], ["O", 0.7467, 0.2191, 0.4758], ["Y", 0.3174, 0.6815, 0.5953], ["O", 0.7881, 0.1861, 0.6131], ["O", 0.2473, 0.5897, 0.9513], ["O", 0.5762, 0.9393, 0.8937], ["Y", 0.163, 0.6427, 0.7015], ["Y", 0.0071, 0.1184, 0.7602], ["Y", 0.2727, 0.8975, 0.7409], ["Y", 0.9018, 0.0356, 0.5833], ["O", 0.9258, 0.2641, 0.9589], ["O", 0.2706, 0.7087, 0.7551], ["O", 0.6138, 0.6302, 0.9819], ["O", 0.1087, 0.1361, 0.9816], ["O", 0.3669, 0.7331, 0.6592], ["O", 0.5768, 0.0415, 0.4621], ["Y", 0.6958, 0.8517, 0.9342], ["Y", 0.5424, 0.619, 0.6651], ["O", 0.2518, 0.4619, 0.8208], ["O", 0.2514, 0.2504, 0.5768], ["O", 0.5586, 0.3249, 0.6266], ["O", 0.3734, 0.3737, 0.9781], ["O", 0.1647, 0.0053, 0.783], ["Y", 0.8409, 0.6841, 0.5267], ["Y", 0.016, 0.5656, 0.6099], ["O", 0.1338, 0.1263, 0.4435], ["O", 0.9566, 0.5692, 0.4844], ["O", 0.9656, 0.8386, 0.8263], ["O", 0.4672, 0.1212, 0.5336], ["Y", 0.8972, 0.3426, 0.5168], ["O", 0.5151, 0.5642, 0.7257], ["Y", 0.2535, 0.782, 0.9337], ["O", 0.3313, 0.8992, 0.8732], ["Y", 0.8582, 0.4503, 0.7167], ["O", 0.0876, 0.3749, 0.513], ["O", 0.7494, 0.6764, 0.9015], ["O", 0.7453, 0.5552, 0.6672], ["Y", 0.8186, 0.7497, 0.6588], ["O", 0.9727, 0.421, 0.6591], ["O", 0.1155, 0.6799, 0.5601], ["Y", 0.0299, 0.2435, 0.8977], ["Y", 0.5261, 0.2402, 0.4849], ["Y", 0.9395, 0.739, 0.8895], ["O", 0.0378, 0.762, 0.9533], ["O", 0.8703, 0.9483, 0.6457], ["Y", 0.1507, 0.9256, 0.8439], ["O", 0.3951, 0.8986, 0.4475], ["O", 0.7423, 0.3023, 0.6901], ["O", 0.526, 0.2092, 0.9546], ["O", 0.6765, 0.9479, 0.8115], ["Y", 0.0638, 0.9401, 0.6653], ["Y", 0.4082, 0.9462, 0.5135], ["Y", 0.4686, 0.3474, 0.8507], ["O", 0.8739, 0.9807, 0.7365], ["O", 0.221, 0.7528, 0.4849], ["Y", 0.3461, 0.3941, 0.6075], ["O", 0.62, 0.7983, 0.6476], ["Y", 0.6373, 0.8143, 0.5792], ["Y", 0.0986, 0.8673, 0.5232], ["O", 0.5207, 0.6938, 0.8118], ["Y", 0.2745, 0.0964, 0.6158], ["O", 0.9072, 0.8791, 0.5377], ["O", 0.7232, 0.4335, 0.9568], ["O", 0.7577, 0.7462, 0.7379]]}, "definitions": "The barrier for holes is the channel's valence edge less the insulator's, and that for electrons is the insulator's conduction edge less the channel's. By our own rule, the glass's valence edge passes over one filled level for every 20 anions, which in oxides usually puts it 0.2 to 0.7 eV under the highest, and with nitrogen can put it further. Its conduction edge passes over up to as many empty levels that are spread over fewer than ten atoms.", "run_times": ["r²SCAN and HSE06 on the channel's crystal in our DFT code (8 atoms): 40 s on 16 vCPUs (AMD EPYC).", "melt, quench and vibrations of the glass with PET-MAD, 6 runs (100 atoms): 794 to 1,457 s each on 4 vCPUs (AMD EPYC, Intel Xeon).", "r²SCAN relaxation of the glass in our DFT code, 6 runs (100 atoms): 71 to 793 s each on 16 vCPUs (AMD EPYC, Intel Xeon).", "levels of the glass in our DFT code, once with HSE06 and twice with dielectric-dependent PBE0, 6 runs (100 atoms): 268 to 374 s each on 16 vCPUs (AMD EPYC, Intel Xeon).", "melt and quench of the insulator on the channel with PET-MAD, 10 runs (219 atoms): 549 to 1,257 s each on 16 vCPUs (AMD EPYC, Intel Xeon).", "r²SCAN relaxation of the stack in our DFT code, 10 runs (219 atoms): 141 to 454 s each on 16 vCPUs (AMD EPYC, Intel Xeon)."]}